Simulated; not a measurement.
{"formula": "TaNi4Ir", "space_group": "F-43m", "property": "magnetic ground state among collinear orders", "method": {"name": "r²SCAN", "program": "dft", "known_error": "On metals of V to Ni other than oxides and halides in our tests, it told rightly whether a magnet has a net moment or is an antiferromagnet in 82 of 96, made strong magnets' net moments 14% too large on average, and gave moments to 13 of 22 that have no magnetic order. Its competing phases and elements may have used any of our builds. Put on one zero, their energies agreed within 0.13 meV per atom in nine of ten, but about one magnetic run in fifty ended in another state."}, "notes": ["The moments are spins alone, and a site's is that within a sphere whose radius is about 0.4 of its atom's shortest bond.", "The values with spin–orbit coupling rest on a further run, with no atom moved and the spins started along c. All the others leave it out.", "Moments that are too large can reverse the polarisation's sign, as they do in iron.", "In our tests r²SCAN made most magnetic metals' net moments too large, a few by over half. A weak moment can be several times too large, and even a large one may not be real."], "caution": "Some of these results are doubtful; see the notes after them.", "structure": {"cell": {"a": 6.597}, "sites": [["Ta", "4a", 0, 0, 0], ["Ni", "16e", 0.624, 0.624, 0.624], ["Ir", "4c", 0.25, 0.25, 0.25]], "relaxed_in": "r²SCAN", "starting_structure": "a calculated one from the Alexandria database"}, "values": {"magnetic_order": "ferromagnetic", "kind_of_order_is_decided_in_this_method": true, "net_moment_μB_per_formula_unit": 1.64, "magnetisation_T": 0.27, "site_moments_μB": {"Ta": -0.08, "Ni": 0.41, "Ir": 0.27}, "spin_polarisation_at_fermi_level_percent": -19, "with_spin_orbit": {"sizes_of_spin_moments_μB": {"Ni": 0.4, "Ir": 0.24}, "net_spin_moment_μB_per_formula_unit": 1.61}, "without_it_on_the_same_k_points": {"sizes_of_spin_moments_μB": {"Ni": 0.41, "Ir": 0.25}, "net_spin_moment_μB_per_formula_unit": 1.64}, "list_of_orders": [{"order": "parallel spins", "energy_meV_per_magnetic_atom": 0}, {"order": "spins opposed in half of the Ni–Ni pairs at 2.35 Å (0.1 μB on Ir)", "energy_meV_per_magnetic_atom": 12.3}, {"order": "spins opposed in 2/3 of the Ni–Ni pairs at 2.35 Å (no moment on Ir)", "energy_meV_per_magnetic_atom": 13.9}, {"order": "no moments", "energy_meV_per_magnetic_atom": 16.4}]}, "ground_state": {"method": "r²SCAN", "program": "dft", "energy_above_hull_meV_per_atom": 13}, "notes_on_the_results": {"notes": ["By their coarse meshes of k-points, the list's energies can be several meV off.", "The polarisation is averaged over about 0.1 eV, and is negative since it favours the minority spin.", "DFT often gives a metal weak moments that the real one lacks, so this one's may not be real.", "This is the lowest state found from 11 collinear starts. The list's distances and energies, per Ni or Ir atom, are from rougher runs with fewer k-points, on the structure relaxed from parallel spins. With the two compared states relaxed and with the full k-points, the best other state lies 12.3 meV per Ni or Ir atom higher."]}}